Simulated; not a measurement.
{"fragment": "Ru(CH2C(CH)CH2)(CO)3", "formula": "RuC7H5O3", "face": "RuAl(100)", "about": "Part of a network of reactions for the thermal atomic layer deposition of RuAl on itself. The slab was cut from the crystal at rev-vdW-DF2's lattice (a = 2.993 Å), and is 8.8 Å thick, with its lowest 57% of atoms held and Al outermost. In rev-vdW-DF2 it had the lowest surface energy of 8 endings of 5 low-index faces that aren't polar, each in its smallest cell, at chemical potentials midway between those of the film's equilibria with its two neighbouring solids. In rev-vdW-DF2's tests of this slab with Cl, CO and an adatom, a finer k-mesh than the energies' moved an energy of adsorption by up to 0.02 eV (0.9%), a wider cell (where the site was the same) by 0.02 eV (0.9%), and more held layers by 0.02 eV (1.2%), where the percentages are of those energies' mean size.", "method": "Plane-wave PAW DFT. rev-vdW-DF2 made the structures and vibrations, from starts that learned potentials proposed, and r²SCAN+rVV10, optB88-vdW and RPBE are single points on those structures. optB88-vdW is close kin to rev-vdW-DF2, so their agreement shows little, and RPBE has no dispersion, so it binds large fragments too weakly. A star marks what is adsorbed. Each fragment is alone in its cell on a clean face, where a film that grows is crowded and rough. Energies are electronic, with no zero-point energy unless they say so. The slab is Al72Ru54, with its lowest 72 atoms held, in a cell of 1.61 nm² by 25 Å, with a dipole correction. Its k-mesh is 2×2 shifted for structures and 3×3 for energies, which are extrapolated from a Gaussian smearing of 0.2 eV. Each energy had a search for lower electronic states. rev-vdW-DF2's also tested for a magnet, and the other methods have spin only where it found one. Free molecules and solids were relaxed in rev-vdW-DF2 too, in cells and meshes of their own, and each method has one cutoff for them and the slab. Atoms count as bonded within 1.22 times the sum of their covalent radii plus 0.1 Å, and hollows of different stacking aren't told apart. Wavenumbers are with the slab held still, so by the reduced mass the stretch of a bond to one of its atoms is too low, by up to about half where that atom is much the lighter.", "search": "The learned potential PET-MAD relaxed 112 starts, which were made by docking it at random sites. It then tried 96 changes to the lowest. Another learned potential relaxed 144 more starts. DFT relaxed 3 of the proposed structures.", "known_errors": ["Against 9 binding energies of H, O and small molecules on Ru, Rh and Ir, derived from measurements, the mean absolute error was 0.33 eV (29% of the mean size) in rev-vdW-DF2, 0.49 (43%) in r²SCAN+rVV10, 0.33 (29%) in optB88-vdW and 0.29 (25%) in RPBE. In rev-vdW-DF2, all of them were too strong. RPBE's error is mostly that of NH₃ and two alkanes, which it binds too weakly or not at all. In rev-vdW-DF2, 7 differences between them of over 0.2 eV (0.61 on average) were 25% off, and 100% had the right sign. So rev-vdW-DF2 missed our pass mark (0.2 eV and 25%, with differences under 50% off and 85% right in sign). Trends between faces are barely tested. No measured case had a halogen, a precursor or a large ligand, or was on Mo or a compound.", "In all 26 whole reactions that were checked against tabulated enthalpies (of metal halides, carbonyls and RuO₄), all four methods put the way from the gaseous precursor to the film too far uphill, by a mean 1.6 to 1.9 eV a molecule (47% to 57% of the mean size). Their spread doesn't show this error, and how it's shared among the steps is unknown.", "A random 75 early fragments were searched again, about three times as hard and from another seed. In rev-vdW-DF2 that found a state over 0.1 eV lower (3% of a mean formation energy) in 6 of them, by at most 0.8 eV. The larger ones among them had had about 50 to 65 starts on PET-MAD, where later ones have 112."], "first_starts_that_became_something_else_on_PET-MAD": {"Ru(CH2C(CH2)CHCO)(CO)2*": 12, "Ru(CH2C(CH)CH2)(CO)2* + CO*": 9, "Ru(CH2C(CH)CH2)(OCCO)(CO)*": 2, "Ru(CH2C(CH)CH2CO)(CO)2*": 2, "others": 1}, "formation_energy_eV": {"reaction": "Ru(solid) + 7 CH4(g) + 3 H2O(g) → Ru(CH2C(CH)CH2)(CO)3* + 14.5 H2(g)", "rev-vdW-DF2": 7.63, "r²SCAN+rVV10": 8.99, "optB88-vdW": 7.18, "RPBE": 9.55, "range": "2.37 eV, 28% of their mean size (1.81 eV without RPBE)", "signs": "agree"}, "in_rev-vdW-DF2": {"bonded": "Ru to 4 Al; C to 1 Al (×4)", "bonds_to_the_slab_Å": {"Ru1–Al(s)": [2.72, 2.77, 2.89, 2.94], "C2–Al(s)": [2.06], "C5–Al(s)": [2.13], "C8–Al(s)": [2.11], "C11–Al(s)": [2.42]}, "own_bonds_Å": {"Ru1–C2": 2.24, "C2–C4": 1.44, "C4–C5": 1.46, "C4–C8": 1.45, "Ru1–C11": 1.92, "C11–O12": 1.17, "Ru1–C13": 1.9, "C13–O14": 1.16, "Ru1–C15": 1.93, "C15–O16": 1.16}, "bader_charge_e": -2.71, "bader_charges_e": {"Ru1": 0.13, "C2": -0.74, "C4": -0.01, "C5": -0.55, "C8": -0.52, "C11": 0.66, "O12": -1.12, "C13": 0.89, "O14": -1.12, "C15": 0.78, "O16": -1.13}, "work_function_eV": {"clean": 3.39, "with_it": 4.21}, "largest_move_of_a_slab_atom_Å": 0.26, "poses_and_their_eV_above_it_on_the_structures_mesh": [["Ru to 4 Al; C to 1 Al (×4)", 0.0], ["Ru to 4 Al; C to 1 Al (×4)", 0.23]], "structure_Å": "Ru1 0.00 0.00 1.97; C2 2.16 0.58 2.10; H3 2.75 -0.19 2.61; C4 2.79 1.86 2.29; C5 2.18 3.19 2.20; H6 2.75 3.94 2.76; H7 1.12 3.24 2.48; C8 4.24 1.87 2.29; H9 4.71 2.75 2.74; H10 4.72 0.93 2.60; C11 -1.80 -0.47 2.43; O12 -2.76 -0.73 3.03; C13 -0.21 1.42 3.20; O14 -0.41 2.18 4.05; C15 0.62 -1.65 2.76; O16 1.05 -2.51 3.40; Al(s) 0.20 -2.18 0.09; Al(s) 0.18 1.97 0.04; Al(s) -1.91 -0.11 0.04; Al(s) 2.30 -0.03 0.14; Al(s) 2.28 3.97 0.22; Al(s) 4.47 1.98 0.19"}, "run_times": ["a search for a fragment's poses with the learned potential PET-MAD (142 atoms): 1,430 s on 16 vCPUs (AMD EPYC).", "relaxations with a learned potential, and not DFT (142 atoms): 36 s on one shared H100.", "rev-vdW-DF2 relaxation of a slab, 4 runs (126 to 142 atoms): 84 to 561 s each on 16 vCPUs (AMD EPYC).", "rev-vdW-DF2 single point on a slab, with a search for lower electronic states, 3 runs (126 to 142 atoms): 44 to 513 s each on 16 vCPUs (AMD EPYC, Intel Xeon).", "r²SCAN+rVV10 single point on a slab, with a search for lower electronic states, 2 runs (126 to 142 atoms): 270 to 303 s each on 16 vCPUs (AMD EPYC).", "optB88-vdW single point on a slab, with a search for lower electronic states, 2 runs (126 to 142 atoms): 91 to 119 s each on 16 vCPUs (AMD EPYC).", "RPBE single point on a slab, with a search for lower electronic states, 2 runs (126 to 142 atoms): 62 to 113 s each on 16 vCPUs (AMD EPYC).", "rev-vdW-DF2 force constants of an adsorbate by finite differences in the DFT code, 3 runs (142 atoms): 1,053 to 1,364 s each on 16 vCPUs (AMD EPYC)."]}